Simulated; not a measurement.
{"formula": "CsOsCl6", "space_group": "R-3m", "property": "band gap", "method": {"name": "HSE06, without phonons or spin–orbit coupling", "program": "dft", "known_error": "In our one test on a magnet of a 4d or 5d metal HSE06's gap was about 2 eV wider than the measured one, and in 44 magnetic insulators of 3d metals it missed by 0.7 eV on average."}, "notes": ["Whether the gap is direct is judged in the zone of the magnetic cell, which is twice as large as the crystal's primitive cell and folds its bands.", "Spin–orbit coupling, which is left out, may change this gap.", "The remaining notes are on the crystal's structure and ground state.", "The magnetic orders were compared without spin–orbit coupling, which is strong on Os, and can change which is lowest.", "r²SCAN+rVV10 can choose the wrong magnetic order, or give one to a crystal that really has none."], "structure": {"cell": {"a": 9.516, "c": 8.663}, "sites": [["Cs", "3a", 0, 0, 0], ["Os", "3b", 0, 0, 0.5], ["Cl", "18h", 0.1141, 0.8859, 0.6542]], "relaxed_in": "r²SCAN+rVV10", "starting_structure": "a calculated one, made by putting other elements into a structure from the Materials Project or the Crystallography Open Database and relaxing it with the learned potential PET-OMat"}, "values": {"band_gap_eV": 2.29, "gap_type": "direct", "least_direct_gap_eV": 2.29, "band_gap_with_spin_orbit_eV": null}, "ground_state": {"method": "r²SCAN+rVV10", "program": "dft", "energy_above_hull_meV_per_atom": 24, "band_gap_eV": 1.37, "band_gap_with_spin_orbit_eV": 1.15, "magnetic_order": "antiferromagnetic"}, "notes_on_the_results": {"notes": ["HSE06 with spin–orbit coupling isn't set up here for magnets. The change that the coupling makes in r²SCAN+rVV10 would leave a gap of 2.06 eV, but what it does to this partly filled shell there needn't hold in HSE06.", "The remaining notes are on the crystal's structure and ground state.", "The crystal lies 24 meV per atom above another structure of this formula, one from OQMD in space group C2/c."]}, "run_times": {"this_property": ["HSE06 single point with band energies (16 atoms, 3×3×3 k-mesh, bands at 5 k-points, spin-polarised): 55 s on 16 vCPUs (AMD EPYC)."]}}